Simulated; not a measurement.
{"formula": "BaSn3Ge", "space_group": "Cm", "property": "optical response and colour of a metal", "method": {"name": "r²SCAN", "program": "dft", "known_error": "In our tests on 21 metals, its reflectance near 633 nm missed the measured one by 4 percentage points in the median, but by 19 to 28 in copper, TiN and AuAl₂, and in an earlier test by 38 in VN."}, "notes": ["The spectrum is that of independent particles, without local fields or spin–orbit coupling. The free electrons' damping isn't calculated, but taken as 0.1 eV. The transitions between bands are smeared by 0.1 eV, and their lifetimes, which would smooth peaks and dips, are left out.", "A reflectance is a flat surface's at normal incidence, and the colour is that of its mirror reflection in daylight. They and ε are means over polarisations. The film is free-standing and has that mean ε, and the sunlight is AM1.5G. The sphere is far smaller than the wavelength, and a value for a range is a mean over photon energy. The dip is the lowest clear local minimum from 390 to 750 nm, and its place is only rough.", "The lowest plasmon is taken as the first energy at which ε₁ rises through zero with an ε₂ under 2, or under 5 if that zero is sharp. The strongest peak of energy loss can lie far higher. Over 8 eV ε₁ often grazes zero, so the plasmon can be many eV wide, and another zero could have counted. Its energy hasn't been tested against measurement.", "The remaining notes are on the crystal's structure and ground state.", "r²SCAN puts grey tin, the reference for Sn, about 0.1 eV per atom too far below white tin, the metal (against the real difference in Mehl et al., arXiv:2010.07168). So a metal's formation energy can be about 0.1 eV too high for each Sn atom, as our fit to measured intermetallics also finds, with a wide scatter. That changes its energy above the hull only where elemental Sn is a competing phase."], "values": {"unscreened_plasma_energy_of_free_electrons_eV": 4.27, "least_unscreened_plasma_energy_over_polarisations_eV": 2.82, "polarisation_of_plasmon_and_onset": "in the direction in which the crystal conducts best", "lowest_plasmon_eV": 11.61, "interband_onset_eV": null, "reflectance_percent": {"450 nm": 59, "550 nm": 60, "633 nm": 63, "650 nm": 64}, "permittivity_at_633_nm": {"ε1": -5.4, "ε2": 23}, "dip_in_reflectance": {"wavelength_nm": 450, "reflectance_percent": 59}, "interband_ε2": {"0.5 eV": 79, "0.75 eV": 69, "1 eV": 39, "1.25 eV": 36, "1.5 eV": 24, "2 eV": 22, "3 eV": 16, "5 eV": 5.0}, "plasmonic_quality_−ε1/ε2_at_633_nm": 0.24, "colour_CIELAB": {"L*": 82, "a*": 1, "b*": 1, "C*": 2}, "sunlight_absorbed_by_an_opaque_piece_percent": 36, "daylight_through_a_10_nm_film_percent": 21, "width_of_hyperbolic_range_eV": 0.0, "absorption_of_a_small_sphere_in_water_um2_per_um3": {"400 to 700 nm": 13, "700 to 1350 nm": 3.6}, "mean_interband_ε2_from_800_to_2500_nm": 49}, "structure": {"cell": {"a": 11.619, "b": 5.184, "c": 5.374, "beta": 109}, "sites": [["Ba", "2a", 0, 0, 0], ["Sn", "2a", 0.2495, 0, 0.7369], ["Sn", "2a", 0.3945, 0, 0.374], ["Sn", "2a", 0.7487, 0, 0.2988], ["Ge", "2a", 0.6461, 0, 0.711]], "relaxed_in": "r²SCAN", "starting_structure": "a calculated one from the Alexandria database"}, "ground_state": {"method": "r²SCAN", "program": "dft", "energy_above_hull_meV_per_atom": 121, "magnetic_order": "none"}, "notes_on_the_results": {"notes": ["The free electrons' plasma energy is 4.27 eV (5.1 along b, 4.6 at 6° from c and 2.8 nearly perpendicular to the bc plane). The plasmon is given for light polarised in the direction in which the crystal conducts best. With the transitions between bands, the lowest plasmon lies at 11.61 eV, where that polarisation's ε₁ rises through zero and ε₂, with the free electrons' part, is 0.31.", "Up to 8 eV, the mean ε₂ of the transitions between bands has a local peak of 86 at 0.6 eV. For light polarised in the direction in which the crystal conducts best, the ε₂ of the transitions between bands is already over 1 at 0.3 eV, the lowest energy that is looked at, so no onset is given. A clear window, in which it stays under 1 just above the plasmon, is looked for only where the plasmon lies under 5 eV.", "At 633 nm, by axis, ε is −13 + 20i at 3° from b, −13 + 23i at 7° from c and 10 + 25i nearly perpendicular to the bc plane. Depending on the polarisation, the reflectance runs from 53 to 69%, a contrast of 16 points.", "The absorption of a small sphere of it in water has no strong, clear peak between 0.5 and 5 eV, but rises to 87 μm² per μm³ by 5 eV. The sphere's plasmon needs ε₁ near −3.5 and a small ε₂.", "From 0.44 eV to 2.86 eV, ε₁ is negative for one polarisation and positive for another. But to count as hyperbolic it has to be larger in size than ε₂ in both, and no such range is 0.05 eV wide. Within that stretch it comes nearest at 1.48 eV, where ε is −25 + 27i along b and 15 + 16i nearly perpendicular to the bc plane.", "The remaining notes are on the crystal's structure and ground state.", "The crystal's relaxation began in space group P1 with 5 atoms in the primitive cell, and ended within 0.03 Å of the higher symmetry of space group Cm."]}, "run_times": {"this_property": ["r²SCAN single point with independent-particle optics (5 atoms, 392 k-points, 196-point k-mesh for the optics, 82 bands, k·p interpolation between the k-points): 2.2 min on 4 vCPUs (AMD EPYC)."]}}